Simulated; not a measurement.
{"formula": "LiSr2Fe2N3", "space_group": "C2/c", "property": "band gap", "method": {"name": "HSE06, without phonons or spin–orbit coupling", "program": "dft", "known_error": "In our tests on 44 magnetic insulators of 3d metals, HSE06 missed the measured gap, mostly an edge of absorption, by 0.7 eV on average, and was usually too wide."}, "notes": ["HSE06's band edges were sought on its k-mesh, at points where the ground state's bands lie at or near their edges, and where its own levels pointed to a narrower gap. So a place that symmetry doesn't fix is usually taken from those bands, and is only rough.", "HSE06 can open a false gap in a magnetic chalcogenide, pnictide or intermetallic compound of V, Cr, Fe, Co or Ni that is really a metal, or make a real gap far too wide: in one of our tests three times the measured one.", "Coordinates of k are in the reciprocal axes of the conventional cell.", "The remaining notes are on the crystal's structure and ground state.", "r²SCAN can choose the wrong magnetic order, or give one to a crystal that really has none."], "structure": {"cell": {"a": 6.56, "b": 11.387, "c": 6.558, "beta": 93.45}, "sites": [["Li", "4e", 0, 0.1855, 0.25], ["Sr", "8f", 0.2452, 0.0664, 0.901], ["Fe", "8f", 0.1305, 0.2956, 0.6076], ["N", "4e", 0, 0.5878, 0.25], ["N", "8f", 0.1375, 0.1389, 0.5152]], "relaxed_in": "r²SCAN", "starting_structure": "a calculated one from the Materials Project"}, "values": {"band_gap_eV": 1.45, "gap_type": "indirect", "valence_top_at": "Γ", "conduction_bottom_at": "near k = (0.27, 1, −0.48)", "least_direct_gap_eV": 1.64, "least_direct_gap_at": "near k = (0.45, 0.05, −0.44)"}, "ground_state": {"method": "r²SCAN", "program": "dft", "energy_above_hull_meV_per_atom": 0, "band_gap_eV": 0.68, "magnetic_order": "antiferromagnetic"}, "run_times": {"this_property": ["HSE06 single point with band energies (16 atoms, 32 k-points, bands at 5 k-points, spin-polarised): 76 s on 16 vCPUs (AMD EPYC)."]}}